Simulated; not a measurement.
{"formula": "NaCdP", "space_group": "Pnma", "property": "refractive index and optical absorption", "method": {"name": "r²SCAN by independent particles, moved to HSE06's gap, without excitons, local fields, phonons or spin–orbit coupling", "program": "our DFT code", "known_error": "In our tests on 54 crystals with direct gaps over 1.2 eV, it missed the refractive index measured below the gap by 3% on average, while Abbe numbers were about a quarter too high, and absorption near the edge was often only half the measured."}, "caution": "Some of these results are doubtful; see the notes after them.", "values": {"refractive_index_at_long_wavelengths": 3.15, "electronic_permittivity": 9.93, "refractive_index_at_589_nm": 3.6, "refractive_index_at_589_nm_by_polarisation": {"along a": 3.33, "along b": 3.44, "along c": 4.02}, "birefringence_at_long_wavelengths": 0.252, "birefringence_at_589_nm": 0.693, "abbe_number": null, "onset_of_direct_absorption_at_1_per_μm_eV": 0.98, "onset_above_band_gap_eV": 0.11, "onset_of_direct_absorption_at_10_per_μm_eV": 1.98, "direct_absorption_at_589_nm_per_μm": 12, "efficiency_of_an_ideal_solar_cell_0.5_μm_thick_by_direct_absorption_percent": 25.9}, "structure": {"cell": {"a": 7.385, "b": 4.344, "c": 7.816}, "sites": [["Na", "4c", 0.0175, 0.25, 0.1734], ["Cd", "4c", 0.1535, 0.25, 0.5761], ["P", "4c", 0.2811, 0.25, 0.8919]], "relaxed_in": "r²SCAN", "starting_structure": "a calculated one from the Open Quantum Materials Database"}, "ground_state": {"method": "r²SCAN", "program": "our DFT code", "energy_above_hull_meV_per_atom": 0, "magnetic_order": "none"}, "notes_on_the_results": {"notes": ["Every transition is moved up by 0.21 eV, which makes the least direct gap 0.86 eV, as in HSE06. That is also its band gap.", "The transition across r²SCAN's least direct gap, at Γ, is allowed: its Kane energy 2|p|²/m is 3.16 eV, as a mean over polarisations (0.00 along a, 9.5 along b and 0.00 along c). Another strong transition lies only 0.04 eV higher, and isn't counted.", "Some polarisation reaches 1 per μm at 0.91 eV, and at 1.04 eV all of them do, a spread of 0.14 eV. By axis, it is first reached at 0.96 eV along a, 0.91 eV along b and 1.04 eV along c.", "Up to 8 eV, the mean ε₂, smoothed by 0.1 eV, has a peak of 16 at 4.2 eV.", "Light of 589 nm lies above the direct gap, so the index there is the real part of a complex one, which we haven't tested and which can change fast with the wavelength. The mean index rises by 0.0199 from 656 to 486 nm, for an Abbe number of 130.9, which doesn't count, since the crystal absorbs at or near those wavelengths.", "Sunlight (AM1.5G) offers 52.1 mA/cm² above the band gap of 0.86 eV, of which a film 500 nm thick on a mirror, with no reflection at its front, absorbs 48.8. With only the radiative loss of a perfect absorber with that gap, a film's efficiency would be 25.9%.", "The onsets share the error of HSE06's gap. In our tests on 27 semiconductors to which it gave under 1 eV, HSE06 missed the measured gap by 0.2 eV on average.", "The remaining notes are on the crystal's structure and ground state.", "An estimate puts this formula's other structure higher. It rests on a stored DFT result in ABINIT's r²SCAN, shifted by a fit to the scale of our DFT code's r²SCAN. Only the shift depends on a structure that a learned potential relaxed.", "At its size, the gap in r²SCAN is typically 20 to 40% too narrow, by our tests, and can be under half the real one."]}, "run_times": {"this_property": ["Our DFT code, HSE06 single point with band energies (12 atoms, 72 k-points, bands at 1 k-point): 36 s on 16 vCPUs (Intel Xeon).", "Our DFT code, r²SCAN single point with independent-particle optics (12 atoms, 128 k-points, 117 bands, k·p interpolation between the k-points): 91 s on 4 vCPUs (Intel Xeon).", "Our DFT code, r²SCAN single point with independent-particle optics (12 atoms, 128 k-points, 1 k-point for the optics, 18 empty bands): 43 s on 4 vCPUs (Intel Xeon).", "Together these used 19 vCPU-minutes."]}}